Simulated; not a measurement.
{"formula": "BaIn2Ge2", "space_group": "Pnma", "property": "electric field gradients and quadrupole couplings", "method": {"name": "r²SCAN", "program": "dft", "known_error": "In our tests on 74 crystals, 83 quadrupole couplings of various elements lay typically 10% from the measured ones, and within 25% four times in five, though small ones can be far off."}, "notes": ["The gradients are for atoms at rest. Vzz is the tensor's principal value of largest size. A coupling is the size of eQVzz/h, for the isotope's tabulated quadrupole moment Q (Stone, IAEA, INDC(NDS)-0833, 2021). A site's number counts its element's sites in the structure's order.", "Spin–orbit coupling is left out, which can move the gradients at and beside In. In our tests it moved some heavy elements' by next to nothing, and Bi's in Bi₂Se₃ by over half."], "caution": "Some of these results are doubtful; see the notes after them.", "structure": {"cell": {"a": 10.835, "b": 4.542, "c": 11.555}, "sites": [["Ba", "4c", 0.2479, 0.25, 0.1713], ["In", "4c", 0.3917, 0.25, 0.4482], ["In", "4c", 0.4538, 0.25, 0.8758], ["Ge", "4c", 0.0226, 0.25, 0.8459], ["Ge", "4c", 0.1433, 0.25, 0.4626]], "relaxed_in": "r²SCAN", "starting_structure": "a guess, made by putting other elements into another crystal's structure, and relaxing or resizing it with learned potentials"}, "values": {"sites": {"Ba": {"Vzz_1e21_V_per_m2": -2.71, "asymmetry": 0.97, "isotope": "137Ba", "quadrupole_coupling_size_MHz": 15.5, "highest_NQR_line_MHz": 8.88}, "In1": {"Vzz_1e21_V_per_m2": -2.93, "asymmetry": 0.45, "Vzz_axis": "at 41° to its shortest bond (to Ge)", "isotope": "115In", "quadrupole_coupling_size_MHz": 54.8, "highest_NQR_line_MHz": 8.98}, "In2": {"Vzz_1e21_V_per_m2": 6.46, "asymmetry": 0.45, "Vzz_axis": "at 85° to its shortest bond (to Ge)", "isotope": "115In", "quadrupole_coupling_size_MHz": 121, "highest_NQR_line_MHz": 19.8}, "Ge1": {"Vzz_1e21_V_per_m2": -1.79, "asymmetry": 0.25, "isotope": "73Ge", "quadrupole_coupling_size_MHz": 8.48, "highest_NQR_line_MHz": 1.41}, "Ge2": {"Vzz_1e21_V_per_m2": 2.55, "asymmetry": 0.79, "isotope": "73Ge", "quadrupole_coupling_size_MHz": 12.1, "highest_NQR_line_MHz": 1.91}}}, "ground_state": {"method": "r²SCAN", "program": "dft", "energy_above_hull_meV_per_atom": 8, "magnetic_order": "none"}, "notes_on_the_results": {"notes": ["By Löwdin's projections, In1's p orbital along the axis of Vzz holds 0.67 electrons, and the two across it 0.61 each on average; In2's p orbital along the axis of Vzz holds 0.60 electrons, and the two across it 0.64 each on average. These counts move charge from anions to cations, so they compare only between sites with like neighbours, and to about 0.03 electron. In our tests an imbalance of under 0.2 electron followed the gradient poorly.", "At Ba, Ge1 and Ge2, a coarser mesh of k-points may change the gradient by up to a quarter, or by 0.04 × 10²¹ V/m² where it is small.", "Where the asymmetry is near 1, Vzz's sign and axis say little.", "The remaining notes are on the crystal's structure and ground state.", "Another structure of this formula, one from Alexandria in space group P-3m1, lies 8 meV per atom below the crystal."]}, "run_times": {"this_property": ["r²SCAN single point with electric field gradients, 2 runs (20 atoms): 32 s (192 k-points) and 49 s (350 k-points) on 16 vCPUs (Intel Xeon).", "r²SCAN single point (20 atoms, 192 k-points): 35 s on 16 vCPUs (AMD EPYC).", "Together these used 31 vCPU-minutes."]}}